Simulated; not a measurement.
{"formula": "Th2ScNi2", "space_group": "P4/mbm", "property": "optical response and colour of a metal", "method": {"name": "r²SCAN", "program": "dft", "known_error": "In our tests on 21 metals, its reflectance near 633 nm missed the measured one by 4 percentage points in the median, but by 19 to 28 in copper, TiN and AuAl₂, and in an earlier test by 38 in VN."}, "notes": ["The spectrum is that of independent particles, without local fields or spin–orbit coupling. The free electrons' damping isn't calculated, but taken as 0.1 eV. The transitions between bands are smeared by 0.1 eV, and their lifetimes, which would smooth peaks and dips, are left out.", "A reflectance is a flat surface's at normal incidence, and the colour is that of its mirror reflection in daylight. They and ε are means over polarisations. The film is free-standing and has that mean ε, and the sunlight is AM1.5G. The sphere is far smaller than the wavelength, and a value for a range is a mean over photon energy.", "The lowest plasmon is taken as the first energy at which ε₁ rises through zero with an ε₂ under 2, or under 5 if that zero is sharp. The strongest peak of energy loss can lie far higher. Over 8 eV ε₁ often grazes zero, so the plasmon can be many eV wide, and another zero could have counted. Its energy hasn't been tested against measurement."], "values": {"unscreened_plasma_energy_of_free_electrons_eV": 3.53, "least_unscreened_plasma_energy_over_polarisations_eV": 3.1, "polarisation_of_plasmon_and_onset": "along c", "lowest_plasmon_eV": 13.58, "interband_onset_eV": null, "reflectance_percent": {"450 nm": 54, "550 nm": 58, "633 nm": 61, "650 nm": 62}, "permittivity_at_633_nm": {"ε1": -5.9, "ε2": 24}, "interband_ε2": {"0.5 eV": 94, "0.75 eV": 64, "1 eV": 54, "1.25 eV": 45, "1.5 eV": 32, "2 eV": 23, "3 eV": 18, "5 eV": 9.1}, "plasmonic_quality_−ε1/ε2_at_633_nm": 0.25, "colour_CIELAB": {"L*": 81, "a*": 1, "b*": 4, "C*": 4}, "sunlight_absorbed_by_an_opaque_piece_percent": 36, "daylight_through_a_10_nm_film_percent": 21, "width_of_hyperbolic_range_eV": 0.0, "absorption_of_a_small_sphere_in_water_um2_per_um3": {"400 to 700 nm": 14, "700 to 1350 nm": 3.9}, "mean_interband_ε2_from_800_to_2500_nm": 54}, "structure": {"cell": {"a": 7.602, "c": 3.716}, "sites": [["Th", "4g", 0.1739, 0.6739, 0], ["Sc", "2b", 0, 0, 0.5], ["Ni", "4h", 0.3748, 0.8748, 0.5]], "relaxed_in": "r²SCAN", "starting_structure": "a calculated one from the Open Quantum Materials Database"}, "ground_state": {"method": "r²SCAN", "program": "dft", "energy_above_hull_meV_per_atom": 0, "magnetic_order": "none"}, "notes_on_the_results": {"notes": ["The free electrons' plasma energy is 3.53 eV (3.1 across c and 4.3 along c). The plasmon is given for light polarised along c, where the crystal conducts best. That polarisation's ε₁ first rises through zero at 0.80 eV, but with an ε₂ of 57 that is too damped to count as a plasmon. The lowest zero that is sharp, or has little loss, is the plasmon at 13.58 eV.", "For light polarised along c, the ε₂ of the transitions between bands is already over 1 at 0.3 eV, the lowest energy that is looked at, so no onset is given. A clear window, in which it stays under 1 just above the plasmon, is looked for only where the plasmon lies under 5 eV.", "At 633 nm, depending on the polarisation, it reflects 60% across c and 63% along c, a contrast of 3 points.", "The absorption of a small sphere of it in water has no strong, clear peak between 0.5 and 5 eV, but rises to 59 μm² per μm³ by 5 eV. The sphere's plasmon needs ε₁ near −3.5 and a small ε₂.", "From 0.80 eV to 1.07 eV, ε₁ is negative for one polarisation and positive for another. But to count as hyperbolic it has to be larger in size than ε₂ in both, and no such range is 0.05 eV wide. Within that stretch it comes nearest at 0.92 eV, where ε is −8.5 + 57i across c and 3.6 + 56i along c."]}, "run_times": {"this_property": ["r²SCAN single point with independent-particle optics (10 atoms, 256 k-points, 214 bands, k·p interpolation between the k-points): 3.0 min on 4 vCPUs (Intel Xeon)."]}}